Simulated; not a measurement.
{"formula": "La6SnBi", "space_group": "P4/mmm", "property": "surface energy and work function", "of": {"face": "(1 0 1)", "terminations": ["2 La, with LaSn at 1.13 Å beneath it as cut", "LaBi, with 2 La at 1.13 Å beneath it as cut"]}, "method": {"name": "r²SCAN on a slab", "program": "dft", "known_error": "In our r²SCAN tests, work functions were 0.2 eV too low on average and up to 0.7 (37 faces of 16 crystals), and five elements' mean surface energies within 21% of measurement; compounds' are untested."}, "notes": ["The surface stress is rough: in our test on one face of a metal, it went from 0.8 to 1.9 N/m with the mesh and the thickness.", "The slab's two sides differ, so its energy and stress are their means, and any pair of numbers is in the order of the terminations.", "The slab is bare and stoichiometric. A learned potential (PET-OMat) chose its cut and starting positions, from which r²SCAN relaxed it, with its middle held. A reconstruction may have been missed, and no other thickness was tried.", "The values leave out spin–orbit coupling."], "caution": "Some of these results are doubtful; see the notes after them.", "structure": {"cell": {"a": 5.055, "c": 10.117}, "sites": [["La", "1a", 0, 0, 0], ["La", "1b", 0, 0, 0.5], ["La", "4i", 0, 0.5, 0.246], ["Sn", "1c", 0.5, 0.5, 0], ["Bi", "1d", 0.5, 0.5, 0.5]], "relaxed_in": "r²SCAN", "starting_structure": "a calculated one from the Alexandria database", "slab": {"atoms": 24, "thickness_A": 13.6, "surface_cell": {"a": 5.05, "b": 11.31, "gamma": 90.0}}}, "values": {"mean_surface_energy_J_per_m2": 0.88, "work_function_eV": [2.56, 3.07], "mean_tensile_surface_stress_averaged_over_directions_N_per_m": 1.0, "outer_atoms_move_out_from_slab_middle_A": [{"La": {"least": -0.15, "greatest": 0.24}}, {"Bi": -0.3, "La": -0.19}]}, "ground_state": {"method": "r²SCAN", "program": "dft", "energy_above_hull_meV_per_atom": 40, "magnetic_order": "none"}, "notes_on_the_results": {"notes": ["Relaxing moves La atoms by up to 1.1 Å, so the values are of a face that has rearranged, and may no longer end as it was cut.", "The cut breaks 17.5 La–La (3.55 to 3.60 Å), 10.5 La–Bi (3.57 to 3.60 Å) and 7.0 La–Sn (3.55 to 3.57 Å) bonds per nm², for the two new faces together.", "Another cut of this face gives 0.83 J/m²."]}, "run_times": {"this_property": ["The learned potential PET-OMat, first guess at the structure, which DFT may not use (8 atoms): 12 s on 4 vCPUs (AMD EPYC).", "The learned potential PET-OMat, screening and relaxations of candidate slabs, 3 runs (at most 112 atoms): from 27 s (1 face) to 3.6 min (13 faces) on 16 vCPUs (AMD EPYC), summing to 5.0 min.", "r²SCAN relaxation in a fixed cell, 4 runs (cell with vacuum): from 55 s (16 atoms, 64 k-points, 5 steps) to 15 min (48 atoms, 16 k-points, 9 steps) on 16 vCPUs (Intel Xeon), summing to 22 min.", "r²SCAN single point, 5 runs: from 63 s (16 atoms, 121 k-points, cell with vacuum) to 5.7 min (48 atoms, 30 k-points, cell with vacuum) on 16 vCPUs (Intel Xeon), summing to 12 min.", "r²SCAN single point, 3 runs (8 atoms): from 41 s (847 k-points) to 1.7 min (825 k-points) on 4 vCPUs (Intel Xeon), summing to 3.7 min.", "Together these used 10 vCPU-hours.", "These runs were for 4 cuts of its faces together."]}}